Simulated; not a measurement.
{"material": "Pnma Cr₃C₂(001) on R-3c LaCuO₃(01-12)", "family": "joints between two conductors", "design": {"substrate": "LaCuO3", "film": "Cr3C2", "fit": 1}, "method": "One abrupt interface between two stoichiometric slabs in vacuum, at 0 K, with the film strained to the substrate. Indices are on the axes of each space group's standard setting. Each crystal was relaxed beforehand in r²SCAN+rVV10 in VASP. The learned potential PET-MAD ranked its faces and endings, and with D3 chose the arrangement, and but for magnetic metals and some other magnets set the film's thinning and inner displacements and each slab's far face, which DFT holds as they are. r²SCAN+rVV10 in our DFT code (PAW, 480 eV, dipole correction) relaxed up to 6 Å on each side of the interface, and the same atoms of each slab alone, for up to three pairs of endings. The values are those of the pair with the highest work of separation less the cost of its two cuts, which is the potential's less what the bare slabs gain in DFT.", "check_against_measurements": {"summary": "The works were compared with published values for 30 pairs. The 6 pairs of solid elements, whose values rest on estimated surface energies, were 0.27 J/m² off (root mean square), but the 24 of a metal on a carbide, nitride or boride, mostly measured as liquid drops and then raised by 28% (the median by which the solid metals' calculated surface energies exceed their liquids' measured surface tensions), were 1.3 J/m² too high on average, and their differences hardly beat predicting none (1.15 against 1.26 J/m²). The work functions of 41 faces, nearly all of elements, were 0.31 eV off, and 0.11 eV too low on average. Works between other compounds, and the distance, are unchecked. About a fifth of the library was added after this comparison: most of its magnets, ordered alloys and semimetals, every crystal of over 24 atoms, and those with Pr, Nd or a noble gas.", "properties": {"work of separation": {"bar": "missed, with an error in a change of 1.18 J/m², against a bar of 0.45 and 1.44 for predicting no change", "least_change_taken_as_resolved": "1.45 J/m²"}, "contact potential": {"bar": "missed, with an error in a change of 0.41 eV, against a bar of 0.30 and 0.82 for predicting no change", "least_change_taken_as_resolved": "0.45 eV"}}}, "warnings": ["Cr₃C₂ is taken to have no magnetic order, and so has no spin here, whether or not r²SCAN would give it a moment.", "Nothing tests how far the two crystals would react in time, or whether this interface could be grown. Other faces, endings or oxygen contents can give very different values."], "caution": "Some of these results are doubtful; see the notes after them.", "substrate": {"formula": "LaCuO3", "space_group": "R-3c", "lattice_lengths_A": [5.47, 5.47, 13.144], "face": "(01-12)", "cells_in_the_ending": 1, "outer_planes_before_relaxing": "Cu₂O₂, O₂ at 0.4 Å, La₂O₂ at 2.1 Å", "on_the_relaxed_bare_face": "each element's outermost atom lies at a depth of 0.0 Å for Cu, 0.2 Å for O and 1.8 Å for La", "bare_work_function_eV": 6.41}, "film": {"formula": "Cr3C2", "space_group": "Pnma", "lattice_lengths_A": [5.432, 2.79, 11.383], "face": "(001)", "cells_in_the_ending": 1, "outer_planes_before_relaxing": "Cr, CrC at 0.4 Å, CrC at 1.8 Å, Cr at 2.2 Å", "on_the_relaxed_bare_face": "each element's outermost atom lies at a depth of 0.0 Å for Cr and 0.4 Å for C", "note": "The lattice lengths are the unstrained crystal's, and the bare levels the strained film's.", "bare_work_function_eV": 4.83}, "fit": "2 cells of Cr₃C₂(001) on 1 of LaCuO₃(01-12), with [100] along [01-1-1], in 29.5 Å² and 70 atoms; the film is strained by −0.6% and −2.0% in the plane and +1.3% along its normal", "values": {"work_of_separation_J_per_m2": 6.14, "shortest_distance_across_A": 1.78, "contact_potential_eV": -1.57}, "standard_errors": {}, "definitions": {"work_of_separation_J_per_m2": "The energy to part the interface into two relaxed slabs, with the film still strained.", "shortest_distance_across_A": "The shortest distance between an atom of the substrate and one of the film.", "contact_potential_eV": "The film's work function less the substrate's, on the bare faces that join."}, "search": ["the learned potential PET-MAD, with D3's dispersion, relaxed 64 placings of 4 pairs of endings, and has a work of separation of 6.05 J/m² for this one", "LaCuO₃ ends, before relaxing and in one cell of its face, in Cu₂O₂, O₂ at 0.4 Å, La₂O₂ at 2.1 Å", "Cr₃C₂ ends, before relaxing and in one cell of its face, in Cr, CrC at 0.4 Å, CrC at 1.8 Å, Cr at 2.2 Å"], "other_endings": [], "bonding": "shortest distance across 1.78 Å (Cr–O, the film's atom first); contacts within 1.17 times their covalent radii and 0.7 Å of both atoms' shortest: Cr–O 27.1 per nm² at 1.78–2.03 Å, Cr–Cu 6.8 per nm² at 2.49–2.53 Å", "structure": {"cell_A": [[5.401, 0.0, 0.0], [0.0, 5.47, 0.0], [0.0, 0.0, 35.84]], "symbols": "La La O O O O Cu Cu O O La La O O O O Cu Cu O O La La O O O O Cu Cu O O C Cr Cr C Cr Cr C C Cr Cr C Cr Cr C Cr Cr C C Cr Cr C Cr Cr C Cr Cr C C Cr Cr C Cr Cr C Cr Cr C C Cr Cr", "substrate_atoms": 30, "positions_from_the_learned_potential_A": [[5.2, 2.62, 7.4], [2.49, 0.12, 7.4], [5.37, 0.29, 6.97], [2.65, 2.45, 6.98], [1.13, 3.99, 8.87], [3.83, 4.22, 8.86], [5.28, 5.45, 9.07], [2.58, 2.76, 9.07], [4.04, 1.47, 9.22], [1.34, 1.27, 9.23], [2.58, 5.46, 11.12], [5.28, 2.74, 11.12], [2.62, 2.99, 11.01], [5.31, 5.21, 11.02], [3.82, 1.2, 13.0], [1.13, 1.51, 12.78], [2.6, 2.73, 13.0], [5.34, 5.43, 12.97], [1.45, 4.25, 13.08], [4.12, 3.92, 13.26], [5.34, 2.6, 14.83], [2.65, 0.01, 14.8], [0.25, 0.22, 14.95], [2.33, 2.49, 15.09], [1.11, 3.91, 17.86], [4.03, 3.85, 17.01], [5.31, 5.26, 16.72], [2.52, 2.58, 17.04], [3.94, 1.22, 17.04], [1.08, 1.21, 17.81], [1.62, 1.19, 28.87], [2.98, 5.29, 28.71], [0.38, 5.29, 28.32], [4.3, 1.19, 28.11], [1.98, 1.19, 26.78], [4.01, 5.29, 26.53], [0.59, 5.29, 26.32], [3.46, 1.19, 25.15], [0.07, 1.19, 24.95], [2.12, 5.29, 24.56], [5.33, 5.29, 23.43], [3.78, 1.19, 23.11], [1.07, 1.19, 22.58], [2.62, 5.29, 22.28], [4.81, 5.29, 21.06], [2.74, 1.18, 20.71], [0.75, 1.19, 20.61], [3.42, 5.29, 19.47], [1.28, 5.33, 19.2], [4.62, 1.21, 18.7], [1.62, 3.92, 28.87], [2.98, 2.55, 28.71], [0.38, 2.55, 28.32], [4.3, 3.92, 28.11], [1.98, 3.92, 26.78], [4.01, 2.55, 26.53], [0.59, 2.55, 26.32], [3.46, 3.92, 25.15], [0.07, 3.92, 24.95], [2.12, 2.56, 24.56], [5.33, 2.56, 23.43], [3.78, 3.93, 23.1], [1.07, 3.92, 22.57], [2.62, 2.56, 22.28], [4.81, 2.56, 21.08], [2.74, 3.93, 20.7], [0.75, 3.93, 20.58], [3.39, 2.56, 19.47], [1.26, 2.52, 19.22], [4.66, 3.9, 18.71]], "relaxed_positions_A": [[5.2, 2.62, 7.4], [2.49, 0.12, 7.4], [5.37, 0.29, 6.97], [2.65, 2.45, 6.98], [1.13, 3.99, 8.87], [3.83, 4.22, 8.86], [5.28, 5.45, 9.07], [2.58, 2.76, 9.07], [4.04, 1.47, 9.22], [1.34, 1.27, 9.23], [2.58, 5.46, 11.12], [5.28, 2.74, 11.12], [2.62, 2.99, 11.01], [5.31, 5.21, 11.02], [3.8, 1.15, 13.02], [1.11, 1.54, 12.81], [2.62, 2.71, 13.03], [5.36, 5.42, 13.01], [1.5, 4.26, 13.11], [4.17, 3.85, 13.3], [5.39, 2.61, 14.89], [2.69, -0.04, 14.84], [0.25, 0.16, 15.03], [2.34, 2.41, 15.2], [0.86, 4.08, 17.98], [3.8, 4.18, 16.94], [5.42, 5.52, 16.87], [2.61, 2.66, 17.11], [4.35, 1.59, 17.25], [1.37, 1.41, 18.08], [1.88, 1.37, 29.03], [3.23, 5.47, 28.87], [0.64, 5.47, 28.48], [4.55, 1.37, 28.27], [2.23, 1.37, 26.94], [4.26, 5.47, 26.7], [0.85, 5.47, 26.48], [3.71, 1.37, 25.31], [0.33, 1.37, 25.11], [2.38, 5.48, 24.72], [5.57, 5.48, 23.59], [4.02, 1.37, 23.26], [1.29, 1.37, 22.72], [2.85, 5.48, 22.45], [5.03, 5.46, 21.26], [2.95, 1.38, 20.86], [0.99, 1.38, 20.66], [3.6, 5.51, 19.61], [1.51, 5.34, 19.36], [4.92, 1.41, 18.92], [1.88, 4.1, 29.03], [3.23, 2.74, 28.87], [0.64, 2.74, 28.48], [4.55, 4.1, 28.27], [2.23, 4.11, 26.94], [4.26, 2.74, 26.7], [0.85, 2.74, 26.48], [3.71, 4.11, 25.31], [0.33, 4.11, 25.11], [2.38, 2.74, 24.72], [5.56, 2.74, 23.59], [4.01, 4.11, 23.28], [1.3, 4.11, 22.76], [2.85, 2.74, 22.45], [5.03, 2.76, 21.29], [2.99, 4.12, 20.92], [1.0, 4.11, 20.81], [3.6, 2.72, 19.66], [1.5, 2.88, 19.37], [4.42, 4.11, 18.66]], "largest_force_eV_per_A": 0.058}, "notes_on_the_results": {"warnings": ["The joined cell has rearranged, moving an atom of O in LaCuO₃ by 1.4 Å, and another search could end elsewhere."]}, "run_times": ["structure search with the learned potential PET-MAD and D3 (70 atoms): 355 s on 16 vCPUs (AMD EPYC).", "r²SCAN+rVV10 relaxation of a slab in our DFT code, 3 runs (30 to 70 atoms): 75 to 775 s each on 16 vCPUs (Intel Xeon).", "r²SCAN+rVV10 single point of a slab in our DFT code, 3 runs (30 to 70 atoms): 20 to 130 s each on 16 vCPUs (AMD EPYC, Intel Xeon)."]}